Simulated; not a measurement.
{"formula": "ThNi2B2C", "space_group": "I4/mmm", "property": "orbital make-up of the electronic states", "method": {"name": "r²SCAN, with Löwdin's projections of the states", "program": "our DFT code", "known_error": "In our tests on 61 crystals, our DFT code and VASP agreed within 0.05 eV on a centre and 1 point on a share nine times in ten, but another choice of orbitals often changes a share by 10 to 60% of itself, and typically moves a centre by 0.1 eV, or by 0.3 for an early metal's d and 0.7 for a metal's p."}, "notes": ["Our DFT code projects the states on free atoms' orbitals, made orthogonal by Löwdin's method, and our own script averages over energy, so counts and shares are approximate.", "A shell's centre is the mean energy of the middle 80% of its filled states, over all its element's atoms, and its marks are the means around their 10% and 90% points. Its count includes its share of the bonds, so a formally empty shell has one too.", "Energies are from the Fermi level, and states are counted down to −12 eV, or −17 for Th 6d, B 2p and C 2p. A shell may have gaps between its marks, so its centre is a mean and needn't be a level. Weight in a distant band can pull a mark far out, and the centre too.", "Densities of states are of both spins, and are converged to about 5%, except beside narrow peaks and in dips. Those at the Fermi level are averaged over about 0.1 eV, so beside a steep edge they take in its tail.", "The rest of the states lies in shells that aren't named, such as most elements' outer s, or in no orbital, as between the atoms. Most metals' empty p shells aren't projected on, so their neighbours' counts and shares take in part of that weight.", "The d shell of Th is wide enough to take in part of the neighbours' states, so its weight in the filled states and at the Fermi level can be too high.", "The f shell of Th is empty in the free atom, so its count is mixed in from other states, and its weight in the filled states and at the Fermi level depends much on the projection.", "These states are calculated without spin–orbit coupling, which would split Th 5f and Th 6d."], "structure": {"cell": {"a": 3.69, "c": 10.083}, "sites": [["Th", "2a", 0, 0, 0], ["Ni", "4d", 0, 0.5, 0.25], ["B", "4e", 0, 0, 0.3504], ["C", "2b", 0, 0, 0.5]], "relaxed_in": "r²SCAN", "starting_structure": "a calculated one from the Materials Project"}, "values": {"filled_shells": {"Th 6d": {"electrons_per_atom": 2.5, "centre_eV": -3.75, "lower_mark_eV": -10.5, "upper_mark_eV": -0.5}, "Th 5f": {"electrons_per_atom": 0.6, "centre_eV": -2.42, "lower_mark_eV": -6.3, "upper_mark_eV": -0.3}, "Ni 3d": {"electrons_per_atom": 8.7, "centre_eV": -2.44, "lower_mark_eV": -4.4, "upper_mark_eV": -1.3}, "B 2p": {"electrons_per_atom": 2.5, "centre_eV": -4.64, "lower_mark_eV": -8.1, "upper_mark_eV": -1.8}, "C 2p": {"electrons_per_atom": 3.2, "centre_eV": -4.93, "lower_mark_eV": -9.8, "upper_mark_eV": -1.5}}, "states_at_the_fermi_level_per_eV_per_atom": 0.54, "mean_states_per_eV_per_atom_in_ranges_from_the_fermi_level": {"−1.5 to 0 eV": 0.41, "−0.3 to 0 eV": 0.56, "0 to 0.3 eV": 0.52, "0 to 1.5 eV": 0.45}, "shares_at_the_fermi_level_percent": {"Ni 3d": 40, "Th 6d": 21, "B 2p": 15, "Th 5f": 9, "C 2p": 3, "the rest": 11}, "states_at_the_fermi_level_per_eV_per_atom_of_its_element": {"Th 6d": 0.69, "Th 5f": 0.31, "Ni 3d": 0.64, "B 2p": 0.24, "C 2p": 0.096}}, "ground_state": {"method": "r²SCAN", "program": "our DFT code", "energy_above_hull_meV_per_atom": 0, "magnetic_order": "none"}, "notes_on_the_results": {"notes": ["Within 1.5 eV of the Fermi level the density of states, per eV and atom and averaged over about 0.1 eV, is highest (1.18) at the lower end of that range. Within 1.5 eV of the Fermi level it is lowest (0.21) at −0.95 eV."]}, "run_times": {"this_property": ["Our DFT code, r²SCAN single point with density of states (6 atoms, 10×10×10 k-mesh, 19×19×19 k-mesh for the density of states): 12 s on 16 vCPUs (AMD EPYC)."]}}